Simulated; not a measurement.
{"formula": "MgFeCrO4", "space_group": "P4_122", "property": "magnetic ground state among collinear orders", "method": {"name": "r²SCAN+U (U = 2.5 eV on Fe and 1 eV on Cr)", "program": "dft", "known_error": "On oxides and halides with a U in our tests, it told rightly whether a magnet has a net moment or is an antiferromagnet in 158 of 184, missed measured ordered moments by 0.3 μB on average, and gave an order to 10 of 11 that really have none. Its competing phases and elements may have used any of our builds. Put on one zero, their energies agreed within 0.13 meV per atom in nine of ten, but about one magnetic run in fifty ended in another state."}, "notes": ["The moments are spins alone, and a site's is that within a sphere whose radius is about 0.4 of its atom's shortest bond.", "A label such as O1 counts that element's sites, in the structure's order.", "In our tests on oxides, the gap in r²SCAN with a U missed measured ones by 0.5 eV on average, and was about as often too wide as too narrow."], "caution": "Some of these results are doubtful; see the notes after them.", "values": {"magnetic_order": "ferrimagnetic", "kind_of_order_is_decided_in_this_method": true, "net_moment_μB_per_formula_unit": 2.0, "magnetisation_T": 0.32, "site_moments_μB": {"Fe": 3.79, "Cr": -2.35, "O1": 0.14, "O2": 0.12}, "list_of_orders": [{"order": "the ground state's order (spins opposed in none of the Cr–Cr pairs at 2.97 Å and all of the Cr–Fe pairs at 3.46 Å)", "energy_meV_per_magnetic_atom": -116}, {"order": "spins opposed in none of the Cr–Cr pairs at 2.97 Å and 3/4 of the Cr–Fe pairs at 3.46 Å", "energy_meV_per_magnetic_atom": -91}, {"order": "spins opposed in half of the Cr–Cr pairs at 2.97 Å and 3/4 of the Cr–Fe pairs at 3.46 Å", "energy_meV_per_magnetic_atom": -90}, {"order": "spins opposed in all of the Cr–Cr pairs at 2.97 Å and half of the Cr–Fe pairs at 3.46 Å", "energy_meV_per_magnetic_atom": -70}, {"order": "parallel spins", "energy_meV_per_magnetic_atom": 0}]}, "structure": {"cell": {"a": 5.893, "c": 8.322}, "sites": [["Mg", "4a", 0, 0.2479, 0], ["Fe", "4c", 0.2516, 0.2516, 0.375], ["Cr", "4b", 0.5, 0.2476, 0], ["O", "8d", 0.016, 0.2595, 0.7516], ["O", "8d", 0.2587, 0.4862, 0.9881]], "relaxed_in": "r²SCAN+U (U = 2.5 eV on Fe and 1 eV on Cr)", "starting_structure": "a calculated one from the Open Quantum Materials Database"}, "ground_state": {"method": "r²SCAN+U", "program": "dft", "energy_above_hull_meV_per_atom": 0}, "notes_on_the_results": {"notes": ["By their coarse meshes of k-points, the list's energies can be several meV off.", "Spins are parallel out to 2.96 Å, and opposed in all of the Cr–Fe pairs at 3.45 Å and in none of the Fe–Fe pairs at 3.59 Å.", "This is the lowest state found from 32 collinear starts. The list's distances and energies, per Fe or Cr atom, are from rougher runs with fewer k-points, on the structure relaxed from parallel spins. With the two compared states relaxed and with the full k-points, this state lies 122 meV per Fe or Cr atom below parallel spins. The list leaves out further states, from −85 up."]}}